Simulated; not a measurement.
{"formula": "La2PuS3", "space_group": "P-3m1", "property": "relaxed structure and formation energy", "method": {"name": "r²SCAN", "program": "dft", "known_error": "On compounds of Pa to Cm in our tests, with or without rVV10, it missed over 50 measured formation enthalpies by 0.07 to 0.08 eV per atom and 147 volumes by 2.2% on average."}, "notes": ["A learned potential took the relaxation's first steps, and DFT finished it. No distortion of lower symmetry was looked for, except any that an order of spins or orbitals brings, so the crystal may be unstable against one.", "The values with spin–orbit coupling rest on a further run, with no atom moved and the spins started along c. All the others leave it out. With Pa to Cm we haven't tested the coupling's effect on the formation energy against measurement, and it can differ much between functionals and between programs.", "The hull is built from a list of measured and predicted phases of these elements, in the same method. Most of those were relaxed by a learned potential and then loosely by DFT, which in a few left the potential's cell as it was.", "In our tests the cohesive energies of Th to Cm missed by up to 1 eV per atom.", "The density takes Pu's mass number as 244.", "The states at the Fermi level are averaged over about 0.1 eV.", "A label such as S1 counts that element's sites, in the structure's order.", "Our list of phases has no other structure of this formula, so none was compared.", "A partly filled 5f shell has several states in r²SCAN, and a calculation can end in one that is up to 0.1 eV per atom above the lowest, with another gap and another ranking of the magnetic orders. In our tests, r²SCAN's volumes for metals with moments on plutonium ran from 6% too small to 10% too large.", "The moments on plutonium are the spins alone, without the orbital moment, which opposes the spin and is usually as large or larger. The real moments on plutonium, and their order, may be quite different, and in many such metals they vanish. With five 5f electrons plutonium's real moment is about 1 μB at most, and with six it is zero, so a larger spin here doesn't mean a larger real moment.", "Plutonium has no stable isotope, so this crystal is radioactive.", "DFT can miss strong correlation in the 5f bands of plutonium, so the real states at the Fermi level may be quite different.", "r²SCAN can give a metal moments that are too large, or that the real one lacks, and can choose the wrong order."], "caution": "Some of these results are doubtful; see the notes after them.", "structure": {"cell": {"a": 4.113, "c": 10.079}, "sites": [["La", "2d", "1/3", "2/3", 0.3276], ["Pu", "1a", 0, 0, 0], ["S", "1b", 0, 0, 0.5], ["S", "2d", "1/3", "2/3", 0.8436]], "relaxed_in": "r²SCAN", "before_relaxation": {"source": "a guess, made by putting other elements into another crystal's structure, and relaxing or resizing it with learned potentials", "space_group": "P-3m1", "cell": {"a": 4.076, "c": 10.098}, "sites": [["La", "2d", "1/3", "2/3", 0.3283], ["Pu", "1a", 0, 0, 0], ["S", "1b", 0, 0, 0.5], ["S", "2d", "1/3", "2/3", 0.8447]]}}, "values": {"formation_energy_eV_per_atom": -2.342, "energy_above_hull_meV_per_atom": 9, "cohesive_energy_eV_per_atom": 5.67, "band_gap_eV": 0.0, "states_at_fermi_level_per_eV_per_atom": 0.58, "unenhanced_sommerfeld_coefficient_mJ_per_K2_per_mol_of_atoms": 1.37, "density_g_per_cm3": 6.95, "volume_Å3_per_atom": 24.61, "magnetic_order": "ferromagnetic", "kind_of_order_is_decided_in_this_method": false, "net_moment_μB_per_formula_unit": 5.54, "formation_energy_with_spin_orbit_eV_per_atom": -2.32, "band_gap_with_spin_orbit_eV": 0.0, "states_at_fermi_level_with_spin_orbit_per_eV_per_atom": 0.57, "dimensions_of_bonding": 3, "is_polar": false, "nearest_neighbours_Å": {"Pu–S": 2.85, "La–S": 2.94}, "neighbours": {"La": "6 S at 2.94 Å [LaS₆ octahedron]", "Pu": "6 S at 2.85 Å [PuS₆ octahedron]", "S1": "6 La at 2.94 Å", "S2": "3 Pu at 2.85 Å and 3 La at 2.94 Å"}, "lowest_mixture_of_other_formulas": [{"formula": "LaS", "space_group": "Fm-3m", "share_of_atoms": 0.667, "formation_energy_eV_per_atom": -2.435, "structure_is_from": "the Materials Project"}, {"formula": "PuS", "space_group": "R-3m", "share_of_atoms": 0.333, "formation_energy_eV_per_atom": -2.183, "structure_is_from": "the Materials Project"}], "energy_above_that_mixture_meV_per_atom": 9}, "notes_on_the_results": {"notes": ["Through its 6 S, La shares edges with 9 La and 3 Pu, and corners with 3 La (La–S–La 180°) and 3 Pu. Through its 6 S, Pu shares edges with 6 La and 6 Pu, and corners with 6 La.", "The formation energy is relative to double hcp La, distorted δ-Pu (not its usual form, antiferromagnetic in r²SCAN, unlike the real metal) and orthorhombic S₈.", "The relaxed crystal is itself among the listed phases, one built by analogy with a form of Ce₂ThS₃.", "The magnetic order is undecided, since the lowest states are too close to rank with confidence."]}, "run_times": {"relaxation_and_ground_state": ["The learned potential PET-OMat, first guess at the structure, which DFT may not use (6 atoms): 10 s on 4 vCPUs (AMD EPYC).", "r²SCAN single point, 8 runs (6 atoms, spin-polarised): from 19 s (144 k-points, light settings) to 75 s (576 k-points) on 4 vCPUs, summing to 5.9 min.", "r²SCAN single point, 9 runs (spin-polarised): from 15 s (12 atoms, 200 k-points, light settings) to 2.0 min (24 atoms, 144 k-points) on 16 vCPUs (Intel Xeon), summing to 7.0 min.", "r²SCAN relaxation, 5 runs (spin-polarised): from 33 s (6 atoms, 243 k-points, 6 steps) to 29 min (24 atoms, 72 k-points, 4 steps) on 16 vCPUs (Intel Xeon), summing to 32 min.", "r²SCAN single point with band energies (6 atoms, 576 k-points, bands at 192 k-points, spin-polarised): 38 s on 16 vCPUs (Intel Xeon).", "r²SCAN single point with density of states (6 atoms, 144 k-points, 1,152-point k-mesh for the density of states, spin-polarised): 13 s on 16 vCPUs (Intel Xeon).", "r²SCAN+SOC single point with density of states (6 atoms, 144 k-points, 1,152-point k-mesh for the density of states): 2.4 min on 16 vCPUs (Intel Xeon).", "Together these used 12 vCPU-hours."]}}